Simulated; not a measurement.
{"series": "Ni in place of Si at the interfaces of NiSi (MnP type)", "what_changes": "the other material or the faces that meet", "about": "These values are gathered from the members' own records, and the series may have further members that aren't given here. A pair of members is compared in the methods that have both. The methods disagree on it if two put it in opposite orders, each by more than any stated margin, and it's otherwise too close to tell if one is within that margin. Signs are counted likewise. A percentage is null where the mean size is within the margin. Agreement between methods doesn't show that they're right.", "quantities": [{"quantity": "segregation energy, in eV: the guest's lowest form at the interface less its lowest in the bulk, so negative where it's bound", "methods_and_checks": [{"for": ["coincidence interface of Pnma NiSi(010) with two sheets of graphene"], "about": "r²SCAN+rVV10 relaxations, from a learned potential's search, with the other methods as single points on those structures, scaled to their own lattices. They're at 0 K, with one guest in a small periodic cell. A guest is kept to its named sort of site, in the bulk too, though it may prefer another. In our tests on 6 cases at interfaces, twice the area moved the lowest segregation energy by 0.04 eV on average (8% of the mean size, and at most 0.11 eV), and the change in the work of separation by 0.07 eV on average (8% of the mean size, and at most 0.18 eV). Harder searches on other potentials found a form over 0.05 eV lower, in the bulk or at the interface, in none of 20 random cases, and on the faces in 4 of 20. None of those tests had a compound wire or SiO2. Too few measurements could be compared to pass or fail our segregation energies at interfaces. Against the only one, a loosely measured enthalpy at Al's interface with Al₂O₃, r²SCAN bound the guest too weakly, by 57% of the measured size."}, {"for": ["coincidence interface of Pnma NiSi(010) with Ta-terminated WC-type TaN(0001)"], "about": "r²SCAN relaxations, from a learned potential's search, with the other methods as single points on those structures, scaled to their own lattices. They're at 0 K, with one guest in a small periodic cell. A guest is kept to its named sort of site, in the bulk too, though it may prefer another. In our tests on 6 cases at interfaces, twice the area moved the lowest segregation energy by 0.04 eV on average (8% of the mean size, and at most 0.11 eV), and the change in the work of separation by 0.07 eV on average (8% of the mean size, and at most 0.18 eV). Harder searches on other potentials found a form over 0.05 eV lower, in the bulk or at the interface, in none of 20 random cases, and on the faces in 4 of 20. None of those tests had a compound wire or SiO2. Too few measurements could be compared to pass or fail our segregation energies at interfaces. Against the only one, a loosely measured enthalpy at Al's interface with Al₂O₃, r²SCAN bound the guest too weakly, by 57% of the measured size."}], "members": [{"member": "coincidence interface of Pnma NiSi(010) with two sheets of graphene", "note": "In RPBE+D4, in the perfect crystal, the program questioned a state or an energy (dispersion_reference_change).", "r²SCAN+rVV10": -1.32, "rev-vdW-DF2": -1.27, "RPBE+D4": -1.39}, {"member": "coincidence interface of Pnma NiSi(010) with Ta-terminated WC-type TaN(0001)", "note": "The clean interface already has Si near a site of the crystal's Ni (1.1 Å from the plane). Sites here are named by their atoms in the clean cell. So a guest or vacancy in such an atom's place is really on the other sublattice, and its binding includes that antisite's removal, while the other element in its place restores the crystal's order.", "r²SCAN": -1.8, "PBEsol": -1.77, "RPBE": -1.65}]}, {"quantity": "change in the ideal work of separation, in eV for each guest, when the interface is parted into two free faces, with the guest on the face of the wire", "methods_and_checks": [{"for": ["coincidence interface of Pnma NiSi(010) with two sheets of graphene"], "about": "r²SCAN+rVV10 relaxations, from a learned potential's search, with the other methods as single points on those structures, scaled to their own lattices. They're at 0 K, with one guest in a small periodic cell. A guest is kept to its named sort of site, in the bulk too, though it may prefer another. In our tests on 6 cases at interfaces, twice the area moved the lowest segregation energy by 0.04 eV on average (8% of the mean size, and at most 0.11 eV), and the change in the work of separation by 0.07 eV on average (8% of the mean size, and at most 0.18 eV). Harder searches on other potentials found a form over 0.05 eV lower, in the bulk or at the interface, in none of 20 random cases, and on the faces in 4 of 20. None of those tests had a compound wire or SiO2. This sort missed its lab check, of the sign of a guest's effect on adhesion. With the guest in the lowest form that counted on either face, r²SCAN (in some cases r²SCAN+rVV10) had the right sign in 12 of 13 cases where it lowers a measured adhesion, and in 6 of 11 where it raises one (3 of 11 before we found values on oxides' faces unsound, and stopped counting them). With the guest kept on the wire's face those were 9 of 13 and 9 of 11. Most of the measurements are loose, and a bare face can be far more reactive than a real one."}, {"for": ["coincidence interface of Pnma NiSi(010) with Ta-terminated WC-type TaN(0001)"], "about": "r²SCAN relaxations, from a learned potential's search, with the other methods as single points on those structures, scaled to their own lattices. They're at 0 K, with one guest in a small periodic cell. A guest is kept to its named sort of site, in the bulk too, though it may prefer another. In our tests on 6 cases at interfaces, twice the area moved the lowest segregation energy by 0.04 eV on average (8% of the mean size, and at most 0.11 eV), and the change in the work of separation by 0.07 eV on average (8% of the mean size, and at most 0.18 eV). Harder searches on other potentials found a form over 0.05 eV lower, in the bulk or at the interface, in none of 20 random cases, and on the faces in 4 of 20. None of those tests had a compound wire or SiO2. This sort missed its lab check, of the sign of a guest's effect on adhesion. With the guest in the lowest form that counted on either face, r²SCAN (in some cases r²SCAN+rVV10) had the right sign in 12 of 13 cases where it lowers a measured adhesion, and in 6 of 11 where it raises one (3 of 11 before we found values on oxides' faces unsound, and stopped counting them). With the guest kept on the wire's face those were 9 of 13 and 9 of 11. Most of the measurements are loose, and a bare face can be far more reactive than a real one."}], "members": [{"member": "coincidence interface of Pnma NiSi(010) with two sheets of graphene", "note": "In RPBE+D4, in the perfect crystal, the program questioned a state or an energy (dispersion_reference_change).", "r²SCAN+rVV10": 0.03, "rev-vdW-DF2": -0.02, "RPBE+D4": 0.03}, {"member": "coincidence interface of Pnma NiSi(010) with Ta-terminated WC-type TaN(0001)", "note": "In r²SCAN, on the faces, the cell without the guest is magnetic, which may be an artefact. The clean NiSi parts more easily within itself, so this isn't where the joint would break, and its own atoms may also gain by staying on the other face. The clean interface already has Si near a site of the crystal's Ni (1.1 Å from the plane). Sites here are named by their atoms in the clean cell. So a guest or vacancy in such an atom's place is really on the other sublattice, and its binding includes that antisite's removal, while the other element in its place restores the crystal's order.", "r²SCAN": 0.06, "PBEsol": 0.1, "RPBE": 0.0}]}]}